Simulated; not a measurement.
{"step": "cyclo[CH(CH2CH3)CH2CH2CH2CH2]* → cyclo[C(CH2CH3)CH2CH2CH2CH2]* + H*", "face": "Rh(100)", "about": "Part of a network of reactions for the thermal atomic layer deposition of Rh on itself. The slab was cut from the crystal at rev-vdW-DF2's lattice (a = 3.811 Å), and is 7.6 Å thick, with its lowest 60% of atoms held. In rev-vdW-DF2 its surface energy is 14% above that of the lowest face that was tried, (111). In rev-vdW-DF2's tests of this slab with Cl, CO and an adatom, a finer k-mesh than the energies' moved an energy of adsorption by up to 0.01 eV (0.6%), a wider cell (where the site was the same) by 0.007 eV (0.4%), and more held layers by 0.02 eV (1.1%), where the percentages are of those energies' mean size.", "method": "Plane-wave PAW DFT in our DFT code. rev-vdW-DF2 made the structures and vibrations, from starts that learned potentials proposed, and r²SCAN+rVV10, optB88-vdW and RPBE are single points on those structures. optB88-vdW is close kin to rev-vdW-DF2, so their agreement shows little, and RPBE has no dispersion, so it binds large fragments too weakly. A star marks what is adsorbed. Each fragment is alone in its cell on a clean face, where a film that grows is crowded and rough. Energies are electronic, with no zero-point energy unless they say so. The slab is Rh80, with its lowest 48 atoms held, in a cell of 1.16 nm² by 27.5 Å, with a dipole correction. Its k-mesh is 2×2 shifted for structures and 3×3 for energies, which are extrapolated from a Gaussian smearing of 0.2 eV. Each energy had a search for lower electronic states. rev-vdW-DF2's also tested for a magnet, and the other methods have spin only where it found one. Wavenumbers are with the slab held still, so by the reduced mass the stretch of a bond to one of its atoms is too low, by up to about half where that atom is much the lighter. Reactants and products are each at their lowest found, and apart, from runs that aren't among those timed here. Free molecules and solids were relaxed in rev-vdW-DF2 too, in cells and meshes of their own, and each method has one cutoff for them and the slab. Atoms count as bonded within 1.22 times the sum of their covalent radii plus 0.1 Å, and hollows of different stacking aren't told apart.", "search": "The learned potential PET-MAD began 18 scans and 40 guesses with the bonds half made, and refined the lowest, which it also tried at 24 other places. Another learned potential climbed from 32 copies of the lowest tops. DFT tried 4 of the lowest paths, and a lower one may exist. Moves between sites and conformers are taken to be faster than the step. One calculator jumped between all these structures, which is the likely cause of any warning on its trajectory's energy.", "known_errors": ["Against 15 barriers of small molecules on Ru, Rh, Ir and NiAl, derived from measurements (three are those of functionals that match molecular beams, one of them RPBE), the mean absolute error was 0.41 eV (46% of the mean size) in rev-vdW-DF2, 0.50 (55%) in r²SCAN+rVV10, 0.35 (39%) in optB88-vdW and 0.16 (18%) in RPBE. On average rev-vdW-DF2 put the 7 from the gas 0.56 eV (77%) too low, the 5 splittings on the surface 0.29 eV (31%) too low and the 3 recombinations 0.28 eV (22%) too high. In rev-vdW-DF2, 29 differences between them of over 0.2 eV (0.87 on average) were 58% off, and 86% had the right sign. So rev-vdW-DF2 missed our pass mark (0.2 eV and 25%, with differences under 50% off and 85% right in sign). RPBE met it. Trends between faces are barely tested. No measured case had a halogen, a precursor or a large ligand, or was on Mo or a silicide.", "A random 162 steps were searched again on PET-MAD alone, about three times as hard and from another seed. In rev-vdW-DF2 its top was over 0.1 eV lower (about 14% of a typical barrier) in 24, and that much higher in 11. Only 10 of the lower ones were converged saddles that lead to the products, and those were at most 0.5 eV lower.", "As a test of the program alone, VASP made r²SCAN+rVV10 single points on the same structures for 1099 steps of smaller fragments without spin. Its barriers differed from our DFT code's by a mean 0.004 eV (0.6% of their mean size), and by at most 0.03."], "outcome": "The top is a saddle that was converged on DFT's forces, with a negative curvature along its mode. DFT relaxations from its two sides gave the structures before and after it. Those could stop at 0.05 eV/Å, so either may be a shelf and no true minimum.", "top_above_the_reactants_eV": {"rev-vdW-DF2": 0.66, "r²SCAN+rVV10": 0.59, "optB88-vdW": 0.77, "RPBE": 1.1, "range": "0.51 eV, 65% of their mean size (0.18 eV without RPBE)"}, "top_above_the_free_molecule_eV": {"rev-vdW-DF2": -0.22, "r²SCAN+rVV10": -0.52, "optB88-vdW": -0.24, "RPBE": 1.49, "range": "2.01 eV, 326% of their mean size (0.30 eV without RPBE)", "signs": "differ, but only by RPBE's"}, "reaction_energy_eV": {"rev-vdW-DF2": 0.05, "r²SCAN+rVV10": -0.09, "optB88-vdW": 0.17, "RPBE": 0.49, "range": "0.58 eV, 290% of their mean size (0.26 eV without RPBE)", "signs": "differ"}, "rates": {"about": "By transition-state theory, at kT/h over the highest in free energy of the top and the two sides, with no tunnelling, diffusion or count of equivalent paths. Where two fragments meet, a constant is per site, and is to be multiplied by both coverages. The adsorbate's atoms vibrate harmonically on a rigid slab, with imaginary modes and those under 50 cm⁻¹ raised to that, which understates the entropy of what is loosely bound.", "°C": [200, 300, 400], "forward": {"rev-vdW-DF2_zero_point_change_to_the_top_eV": -0.17, "rev-vdW-DF2_prefactor_over_the_top_at_300_°C_per_s": "2.1e+12", "log10_rate_constant_per_s": {"rev-vdW-DF2": [7.0, 8.0, 8.7], "r²SCAN+rVV10": [7.8, 8.7, 9.3], "optB88-vdW": [5.9, 7.0, 7.9], "RPBE": [2.4, 4.2, 5.4], "range": [5.4, 4.5, 3.9], "range_without_RPBE": [1.9, 1.7, 1.4]}}, "backward": {"rev-vdW-DF2_zero_point_change_to_the_top_eV": 0.0, "rev-vdW-DF2_prefactor_over_the_top_at_300_°C_per_s": "7.5e+12", "log10_rate_constant_per_s": {"rev-vdW-DF2": [6.3, 7.5, 8.3], "r²SCAN+rVV10": [5.6, 6.9, 7.8], "optB88-vdW": [6.4, 7.6, 8.4], "RPBE": [6.4, 7.5, 8.3], "range": [0.8, 0.7, 0.6], "range_without_RPBE": [0.8, 0.7, 0.6]}}, "from_the_gas": {"about": "Of an ideal gas that is trapped at every collision, and then either leaves or takes this step, on 15 sites a nm².", "collisions_per_site_and_s_at_10_Pa": [8100.0, 7400.0, 6800.0], "log10_chance_per_collision": {"rev-vdW-DF2": [-0.3, -0.9, -1.3], "r²SCAN+rVV10": [0.0, 0.0, 0.0], "optB88-vdW": [-0.3, -0.7, -1.2], "RPBE": [-18.3, -15.8, -14.0], "range": [18.3, 15.8, 14.0], "range_without_RPBE": [0.3, 0.9, 1.3]}}}, "in_rev-vdW-DF2": {"apart": {"cyclo[CH(CH2CH3)CH2CH2CH2CH2]*": "no bond to the slab", "cyclo[C(CH2CH3)CH2CH2CH2CH2]*": "H to 1 Rh (×2); C to 1 Rh", "H*": "H to 2 Rh"}, "along_the_path": {"before": {"eV_against_the_top_on_the_structures_mesh": -0.65, "parting_C8–H9_Å": 1.14, "bonded": "H to 1 Rh"}, "top": {"eV_against_the_top_on_the_structures_mesh": 0.0, "parting_C8–H9_Å": 1.55, "bonded": "C to 1 Rh; H to 2 Rh"}, "after": {"eV_against_the_top_on_the_structures_mesh": -0.45, "parting_C8–H9_Å": 2.79, "bonded": "C to 1 Rh; H to 2 Rh; H to 1 Rh"}}, "at_the_top": {"bonds_to_the_slab_Å": {"C8–Rh(s)": [2.38], "H9–Rh(s)": [1.68, 2.01]}, "own_bonds_Å": {"C1–C5": 1.52, "C5–C8": 1.53, "C8–C10": 1.54, "C10–C13": 1.52, "C13–C16": 1.53, "C8–C19": 1.54, "C16–C19": 1.54}, "bader_charge_e": 0.02, "bader_charges_e": {"C1": 0.01, "C5": 0.04, "C8": -0.09, "C10": 0.03, "C13": 0.03, "C16": 0.04, "C19": 0.01}, "work_function_eV": {"clean": 5.37, "with_it": 4.36}, "d_band_centre_of_the_bonded_atoms_when_clean_eV": -1.69, "largest_move_of_a_slab_atom_Å": 0.16, "wavenumbers_cm-1": "797i 48 51 59 80 120 145 175 201 230 258 273 401 414 537 596 615 698 730 768 823 865 898 923 935 976 1007 1011 1035 1075 1097 1106 1130 1165 1209 1222 1236 1247 1279 1292 1299 1341 1344 1379 1383 1402 1412 1426 1430 1670 2530 2638 2724 2741 2882 2888 2899 2917 2964 2965 2969 2993 3016", "structure_Å": "C1 0.00 0.00 3.08; H2 -1.05 0.17 3.37; H3 0.17 0.52 2.11; H4 0.65 0.50 3.81; C5 0.29 -1.49 2.96; H6 -0.46 -1.97 2.28; H7 0.12 -1.96 3.95; C8 1.70 -1.89 2.52; H9 1.83 -0.92 1.32; C10 2.83 -1.17 3.28; H11 2.53 -1.11 4.34; H12 3.01 -0.14 2.93; C13 4.04 -2.08 3.14; H14 4.50 -1.93 2.12; H15 4.85 -1.86 3.86; C16 3.47 -3.50 3.25; H17 4.04 -4.23 2.65; H18 3.50 -3.84 4.30; C19 2.00 -3.38 2.78; H20 1.29 -3.76 3.54; H21 1.80 -4.07 1.90; Rh(s) 1.84 -2.12 0.15; Rh(s) 1.86 0.60 0.00"}}, "notes": ["In RPBE the reactant lies above the free molecule at this structure, so that method's rates here mean little.", "No barrier was sought between the gas and its adsorbed state."], "run_times": ["a search for a fragment's poses with the learned potential PET-MAD (101 atoms): 981 s on 16 vCPUs (AMD EPYC).", "a search for a step's saddles with the learned potential PET-MAD (101 atoms): 1,194 s on 16 vCPUs (AMD EPYC).", "rev-vdW-DF2 search for a saddle and its ends in our DFT code, with the learned potential PET-MAD choosing the steps, 2 runs (101 atoms): 967 to 1,645 s each on 16 vCPUs (AMD EPYC).", "rev-vdW-DF2 relaxation of a slab in our DFT code (80 atoms): 67 s on 16 vCPUs (Intel Xeon).", "rev-vdW-DF2 single point on a slab in our DFT code, with a search for lower electronic states, 3 runs (80 to 101 atoms): 27 to 1,398 s each on 16 vCPUs (AMD EPYC, Intel Xeon).", "r²SCAN+rVV10 single point on a slab in our DFT code, with a search for lower electronic states, 2 runs (80 to 101 atoms): 194 to 245 s each on 16 vCPUs (AMD EPYC).", "optB88-vdW single point on a slab in our DFT code, with a search for lower electronic states, 2 runs (80 to 101 atoms): 53 to 233 s each on 16 vCPUs (AMD EPYC, Intel Xeon).", "RPBE single point on a slab in our DFT code, with a search for lower electronic states, 2 runs (80 to 101 atoms): 59 to 89 s each on 16 vCPUs (AMD EPYC).", "searches for saddles and their ends with a learned potential, and not DFT (101 atoms): 24 s on one shared H100.", "rev-vdW-DF2 force constants of an adsorbate by finite differences in our DFT code, 4 runs (101 atoms): 667 to 1,518 s each on 16 vCPUs (AMD EPYC, Intel Xeon)."]}